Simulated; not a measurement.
{"formula": "Na6BaBr8", "space_group": "Fm-3m", "property": "spin–orbit splittings at the band edges", "method": {"name": "r²SCAN with spin–orbit coupling", "program": "dft", "known_error": "In our tests on 11 semiconductors with no atom heavier than tellurium, r²SCAN's split-off energies were typically 5% under the measured ones (in Carrier and Wei, arXiv:cond-mat/0403409), while its gaps are usually too narrow, and its spin splittings have had only one test against measurement (Sakano et al., arXiv:1205.3005)."}, "notes": ["The bands, and so the gap, were made self-consistent with spin–orbit coupling, with no atom moved.", "The crystal has an inversion, which with time reversal keeps every level twofold, so no band's spins are split.", "The remaining notes are on the crystal's structure and ground state.", "The gap of a halide in r²SCAN+rVV10 is typically 25 to 35% too narrow, by our tests."], "caution": "Some of these results are doubtful; see the notes after them.", "values": {"r²SCAN_gap_without_the_coupling_eV": 4.88, "r²SCAN_gap_with_the_coupling_eV": 4.72, "valence_top_at": "Γ", "conduction_bottom_at": "Γ", "valence_spin_splitting_meV": 0, "valence_spin_splitting_coefficient_α_eV_Å": 0, "conduction_spin_splitting_meV": 0, "conduction_spin_splitting_coefficient_α_eV_Å": 0}, "structure": {"cell": {"a": 11.992}, "sites": [["Na", "24d", 0, 0.25, 0.25], ["Ba", "4a", 0, 0, 0], ["Br", "8c", 0.25, 0.25, 0.25], ["Br", "24e", 0.2613, 0, 0]], "relaxed_in": "r²SCAN+rVV10", "starting_structure": "a calculated one from the Alexandria database"}, "ground_state": {"method": "r²SCAN+rVV10", "program": "dft", "energy_above_hull_meV_per_atom": 66, "magnetic_order": "none"}, "notes_on_the_results": {"notes": ["Without the coupling, the valence edge at Γ is a threefold level. With it, the second pair of levels there lies under 1 meV lower than the first, and the third 377 meV lower. The closest fit to one threefold level has a split-off energy of 377 meV. That doesn't count as a value, since without the coupling another level lies 343 meV lower, and the coupling here may be strong enough to mingle the two.", "Without the coupling, the conduction edge isn't a threefold level that lies clear of the other bands, so it gets no split-off energy."]}, "run_times": {"this_property": ["r²SCAN single point, 2 runs (15 atoms): 7 s (3×3×3 k-mesh) and 14 s (5×5×5 k-mesh) on 4 vCPUs (Intel Xeon).", "r²SCAN single point with band energies, 2 runs (15 atoms, 3×3×3 k-mesh): 10 s (bands at 2 k-points) and 23 s (bands at 22 k-points) on 4 vCPUs (Intel Xeon).", "r²SCAN+SOC single point with band energies (15 atoms, 3×3×3 k-mesh, with a search for the band edges over many further k-points): 8 s on 16 vCPUs (Intel Xeon).", "Together these used 5.7 vCPU-minutes."]}}